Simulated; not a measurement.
{"formula": "RuOBrCl", "space_group": "Imm2", "property": "orbital make-up of the electronic states", "method": {"name": "r²SCAN+rVV10, with Löwdin's projections of the states", "program": "our DFT code", "known_error": "In our tests on 61 crystals, our DFT code and VASP agreed within 0.05 eV on a centre and 1 point on a share nine times in ten, but another choice of orbitals often changes a share by 10 to 60% of itself, and typically moves a centre by 0.1 eV, or by 0.3 for an early metal's d and 0.7 for a metal's p."}, "notes": ["Our DFT code projects the states on free atoms' orbitals, made orthogonal by Löwdin's method, and our own script averages over energy, so counts and shares are approximate.", "A shell's centre is the mean energy of the middle 80% of its filled states, over all its element's atoms, and its marks are the means around their 10% and 90% points. Its count includes its share of the bonds, so a formally empty shell has one too.", "What a shell has below the lowest energy that is counted, as in the 2s bands of N, O and F, is left out, so its count can be short.", "Energies are from the valence-band top, and states are counted down to −12 eV. A shell may have gaps between its marks, so its centre is a mean and needn't be a level. Weight in a distant band can pull a mark far out, and the centre too.", "The shares of the highest filled and the lowest empty state are means over any states that are degenerate with them. Those within 0.3 eV can differ, since a flatter band nearby can outweigh that state.", "The rest of the states lies in shells that aren't named, such as most elements' outer s, or in no orbital, as between the atoms. Most metals' empty p shells aren't projected on, so their neighbours' counts and shares take in part of that weight.", "These states are calculated without spin–orbit coupling, which would split Br 4p.", "The remaining notes are on the crystal's structure and ground state.", "Without a U, the gap in r²SCAN+rVV10 of a compound with moments on an open d shell can be several times too narrow.", "r²SCAN+rVV10 can choose the wrong magnetic order, or give one to a crystal that really has none."], "caution": "The crystal's structure or ground state is in some doubt; see the notes after the results.", "structure": {"cell": {"a": 3.623, "b": 3.67, "c": 11.656}, "sites": [["Ru", "2a", 0, 0, 0], ["O", "2b", 0, 0.5, 0.001], ["Br", "2b", 0, 0.5, 0.3514], ["Cl", "2b", 0, 0.5, 0.6375]], "relaxed_in": "r²SCAN+rVV10", "starting_structure": "a calculated one from the Open Quantum Materials Database"}, "values": {"filled_shells": {"Ru 4d": {"electrons_per_atom": 6.3, "centre_eV": -3.2, "lower_mark_eV": -6.3, "upper_mark_eV": -0.5}, "O 2p": {"electrons_per_atom": 4.7, "centre_eV": -4.52, "lower_mark_eV": -7.3, "upper_mark_eV": -1.3}, "Br 4p": {"electrons_per_atom": 5.1, "centre_eV": -3.1, "lower_mark_eV": -5.3, "upper_mark_eV": -1.1}, "Cl 3p": {"electrons_per_atom": 5.3, "centre_eV": -3.5, "lower_mark_eV": -5.4, "upper_mark_eV": -1.5}}, "shares_within_0.3_eV_of_the_valence_band_top_percent": {"Ru 4d": 48, "O 2p": 25, "Br 4p": 17, "Cl 3p": 8, "the rest": 2}, "shares_within_0.3_eV_of_the_conduction_band_bottom_percent": {"Ru 4d": 61, "O 2p": 30, "Br 4p": 3, "Cl 3p": 3, "the rest": 2}, "shares_of_the_highest_filled_state_percent": {"Ru 4d": 51, "O 2p": 35, "Cl 3p": 7, "Br 4p": 6, "the rest": 2}, "shares_of_the_lowest_empty_state_percent": {"Ru 4d": 64, "O 2p": 27, "Cl 3p": 3, "Br 4p": 3, "the rest": 3}}, "ground_state": {"method": "r²SCAN+rVV10", "program": "our DFT code", "energy_above_hull_meV_per_atom": 3, "magnetic_order": "antiferromagnetic"}, "notes_on_the_results": {"notes": ["The remaining notes are on the crystal's structure and ground state.", "The ground state leaves out spin–orbit coupling, which is strong on Ru, and can change or remove the moments, and with them the order and any gap."]}, "run_times": {"this_property": ["Our DFT code, r²SCAN+rVV10 single point with density of states (8 atoms, 288 k-points, 4,851-point k-mesh for the density of states, spin-polarised): 84 s on 16 vCPUs (Intel Xeon)."]}}